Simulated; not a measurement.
{"formula": "Ba2Al3Si2", "space_group": "C2/m", "property": "orbital make-up of the electronic states", "method": {"name": "r²SCAN, with Löwdin's projections of the states", "program": "our DFT code", "known_error": "In our tests on 61 crystals, our DFT code and VASP agreed within 0.05 eV on a centre and 1 point on a share nine times in ten, but another choice of orbitals often changes a share by 10 to 60% of itself, and typically moves a centre by 0.1 eV, or by 0.3 for an early metal's d and 0.7 for a metal's p."}, "notes": ["Our DFT code projects the states on free atoms' orbitals, made orthogonal by Löwdin's method, and our own script averages over energy, so counts and shares are approximate.", "A shell's centre is the mean energy of the middle 80% of its filled states, over all its element's atoms, and its marks are the means around their 10% and 90% points. Its count includes its share of the bonds, so a formally empty shell has one too.", "Energies are from the Fermi level, and states are counted down to −17 eV. A shell may have gaps between its marks, so its centre is a mean and needn't be a level. Weight in a distant band can pull a mark far out, and the centre too.", "Densities of states are of both spins, and are converged to about 5%, except beside narrow peaks and in dips. Those at the Fermi level are averaged over about 0.1 eV, so beside a steep edge they take in its tail.", "The rest of the states lies in shells that aren't named, such as most elements' outer s, or in no orbital, as between the atoms. Most metals' empty p shells aren't projected on, so their neighbours' counts and shares take in part of that weight.", "The empty d shell of Ba is projected on for the shares, and not for the counts.", "The d shell of Ba is wide enough to take in part of the neighbours' states, so its weight at the Fermi level can be too high.", "These states are calculated without spin–orbit coupling, which would split Ba 5p."], "values": {"filled_shells": {"Ba 5p": {"electrons_per_atom": 6.0, "centre_eV": -13.63, "lower_mark_eV": -13.9, "upper_mark_eV": -13.0}, "Al 3p": {"electrons_per_atom": 2.4, "centre_eV": -3.16, "lower_mark_eV": -8.7, "upper_mark_eV": -0.6}, "Si 3p": {"electrons_per_atom": 3.3, "centre_eV": -2.3, "lower_mark_eV": -5.8, "upper_mark_eV": -0.6}}, "states_at_the_fermi_level_per_eV_per_atom": 0.35, "mean_states_per_eV_per_atom_in_ranges_from_the_fermi_level": {"−1.5 to 0 eV": 0.49, "−0.3 to 0 eV": 0.39, "0 to 0.3 eV": 0.33, "0 to 1.5 eV": 0.37}, "shares_at_the_fermi_level_percent": {"Ba 5d": 32, "Si 3p": 32, "Al 3p": 25, "the rest": 10}, "states_at_the_fermi_level_per_eV_per_atom_of_its_element": {"Ba 5d": 0.39, "Al 3p": 0.2, "Si 3p": 0.39}}, "structure": {"cell": {"a": 13.026, "b": 4.075, "c": 7.119, "beta": 98.63}, "sites": [["Ba", "4i", 0.3278, 0, 0.2619], ["Al", "2a", 0, 0, 0], ["Al", "4i", 0.055, 0, 0.3626], ["Si", "4i", 0.3835, 0, 0.7948]], "relaxed_in": "r²SCAN", "starting_structure": "a calculated one from the Alexandria database"}, "ground_state": {"method": "r²SCAN", "program": "our DFT code", "energy_above_hull_meV_per_atom": 107, "magnetic_order": "none"}, "notes_on_the_results": {"notes": ["Within 1.5 eV of the Fermi level the density of states, per eV and atom and averaged over about 0.1 eV, is highest (0.69) at −1.20 eV. It stays above half of that from −2.78 to +0.08 eV, which reaches beyond those 1.5 eV. Within 1.5 eV of the Fermi level it is lowest (0.25) at +0.85 eV."]}, "run_times": {"this_property": ["Our DFT code, r²SCAN single point with density of states, 2 runs (7 atoms, 405 k-points, 2,890-point k-mesh for the density of states): 28 to 34 s each on 16 vCPUs (AMD EPYC).", "Of these, the runs added for the analysis of the shells (methods run: r²SCAN) used 7.5 vCPU-minutes.", "Of these, the runs added for the analysis of the Fermi level (methods run: r²SCAN) used 9.1 vCPU-minutes.", "A calculation may also rest on runs that weren't added for it."]}}